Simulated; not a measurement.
{"material": "amorphous Ge₂₂Te₅₅Se₂₃", "family": "selector and phase-change alloys", "design": {"base": "Te", "second": "Se", "second_percent": 23, "third": "Ge", "third_percent": 22, "fourth": null, "fourth_percent": 0}, "nominal_atomic_percent": {"Ge": 22.0, "Se": 23.0, "Te": 55.0}, "method": "One cell of this glass, which learned potentials quenched from the melt and DFT then relaxed. One cell's values scatter about the glass's. The melts were cooled under a load, which was chosen to bring six trial glasses near their measured densities. So fast a quench leaves more disorder than a real glass has, and the composition may really crystallise or unmix. VASP then calculated the cells in r²SCAN+rVV10 at one k-point, without spin. A cell counts as relaxed if no force is over 0.15 eV/Å. A learned potential proposes how the ions follow a strain or a field, and directions in which it slides are pinned. That can leave one cell's modulus a fifth too high. The moduli are Voigt's averages, an upper bound. Neighbours are counted within 0.4 Å of the sum of their covalent radii but not across four-membered rings, and their means are over the atoms. The mean bond length averages each kind of bond's median. The formation energy is from the elements' crystals and molecules, whose runs had their own cutoff and k-meshes, with no correction. The electrons' responses are plain r²SCAN's. The spectrum is of independent electrons on a finer mesh, with the empty bands raised by HSE06's shift. Tauc's line is fitted where α is 100,000 to 400,000 per cm. The index is at 1550 nm, from that spectrum alone. The index leaves out the defects' absorption, below the Tauc gap or under 0.25 eV in r²SCAN. A nearly gapless cell's index can be a fifth from the others'.", "check_against_measurements": {"summary": "Against measurements on chalcogenide films and glasses, this method's mean error, and its root-mean-square error in a change, were: density 3% low and 4% (32 cases, and 1 with no value); Young's modulus 14% low and 20% (32 cases); index 7% high and 11% (18 cases); dielectric constant κ 4% high and 24% (8 cases, and 2 with no value); Tauc gap 22% low and 29% (27 cases). Over amorphous materials of all sorts, they were 1% high and 2% for 50 bond lengths, and 1% high and 13% for 53 coordination numbers. Between like materials the Tauc gap did no better than predicting no change. There were too few cases to judge dielectric constant κ. No formation energy or thermal conductivity was compared.", "properties": {"density": {"bar": "met", "least_change_taken_as_resolved": "10%"}, "Young's modulus": {"bar": "missed, with an error in a change of 20%, against a bar of 13% and 44% for predicting no change", "least_change_taken_as_resolved": "22%"}, "refractive index": {"bar": "missed, with an error in a change of 11%, against a bar of 3.5% and 22% for predicting no change", "least_change_taken_as_resolved": "13%"}, "mean bond length": {"bar": "missed, with an error in a change of 2.7% among films, against a bar of 2% and 22% for predicting no change", "least_change_taken_as_resolved": "4%"}, "mean coordination number": {"bar": "missed, with an error in a change of 13% (15% among films), against a bar of 10% and 69% for predicting no change", "least_change_taken_as_resolved": "17%"}}, "failed": {"Tauc gap, between like materials": "an error in a change of 29%, against a bar of 9% and 24% for predicting no change"}}, "atoms_in_the_cell": {"Ge": 22, "Se": 23, "Te": 55}, "density_g_per_cm3": 5.149, "youngs_modulus_gpa": 20.149, "mean_coordination": 2.46, "mean_bond_length_angstrom": 2.598, "formation_energy_ev_per_atom": -0.009, "refractive_index": 3.774, "tauc_gap_ev": 0.826, "bulk_modulus_gpa": 14.481, "shear_modulus_gpa": 7.945, "hse06_gap_between_levels_at_gamma_ev": 0.61, "failures": ["It gave no response to a field. Its ε∞ was very uneven or far too large, as a level in the gap can make it, and is left out."], "structure_from_the_learned_potential": {"cubic_cell_side_angstrom": 14.912, "positions_angstrom": {"Ge": [[4.586, 8.051, 6.83], [12.41, 7.433, 6.932], [11.593, 4.22, 6.021], [4.441, 9.037, 11.225], [14.074, 10.818, 7.92], [10.933, 5.533, 9.435], [9.114, 4.426, 12.225], [5.862, 6.452, 4.02], [0.858, 14.386, 8.642], [9.602, 9.545, 11.875], [8.896, 13.155, 13.784], [6.687, 3.807, 1.681], [6.102, 11.845, 12.615], [2.156, 2.732, 13.302], [11.828, 0.143, 0.93], [3.731, 9.787, 14.53], [7.541, 6.547, 10.749], [0.967, 11.278, 11.232], [4.502, 1.135, 3.208], [2.004, 0.385, 5.879], [11.132, 1.392, 7.638], [2.006, 8.642, 2.008]], "Se": [[7.85, 6.286, 13.096], [10.086, 2.386, 5.692], [1.398, 9.22, 14.639], [11.89, 9.758, 7.155], [4.333, 0.278, 5.411], [3.901, 7.646, 4.502], [3.948, 11.982, 13.67], [11.356, 5.031, 11.885], [12.341, 14.258, 7.339], [0.931, 13.276, 6.517], [4.315, 9.269, 1.848], [14.068, 6.889, 5.283], [1.796, 1.561, 7.928], [13.745, 10.749, 10.435], [4.852, 5.155, 2.315], [2.05, 9.115, 11.202], [5.096, 8.269, 13.372], [10.38, 6.261, 6.364], [1.017, 9.784, 3.855], [7.955, 4.285, 10.113], [13.15, 6.715, 9.07], [5.798, 10.827, 10.481], [1.521, 6.349, 2.321]], "Te": [[0.66, 1.168, 3.816], [11.209, 7.145, 14.62], [6.967, 1.918, 3.408], [3.018, 10.169, 7.413], [12.777, 3.336, 8.203], [11.197, 13.495, 4.732], [14.013, 12.915, 2.461], [8.494, 10.262, 4.64], [4.598, 11.355, 4.613], [14.8, 14.81, 13.061], [11.038, 13.132, 12.245], [6.181, 12.667, 2.735], [8.936, 5.153, 2.058], [3.331, 1.496, 11.332], [5.915, 11.979, 7.204], [11.271, 2.472, 2.298], [0.506, 6.25, 13.268], [4.401, 3.795, 6.338], [10.387, 10.784, 1.703], [13.486, 14.829, 9.778], [8.846, 2.289, 13.677], [8.729, 12.772, 5.957], [6.933, 14.281, 12.476], [14.815, 3.71, 12.303], [5.201, 7.081, 9.677], [12.814, 11.346, 0.35], [2.59, 2.922, 2.87], [0.753, 8.598, 7.62], [1.728, 5.002, 9.548], [5.709, 2.907, 14.322], [12.979, 11.323, 4.603], [11.366, 8.251, 2.282], [12.738, 3.389, 0.102], [4.138, 3.928, 10.369], [6.668, 5.321, 6.253], [5.456, 14.339, 8.662], [9.32, 14.101, 1.23], [2.518, 5.767, 6.934], [2.524, 13.067, 10.185], [1.932, 12.084, 3.23], [3.543, 4.747, 14.157], [7.241, 8.97, 6.741], [7.908, 10.736, 14.152], [4.275, 14.171, 1.434], [9.376, 7.99, 9.649], [0.537, 12.186, 13.767], [14.241, 6.506, 0.89], [13.068, 4.814, 3.96], [7.756, 7.644, 2.673], [1.422, 1.058, 0.248], [7.242, 1.211, 7.598], [9.819, 11.679, 10.296], [11.549, 1.439, 13.347], [9.301, 0.918, 9.45], [12.104, 9.14, 12.914]]}}, "structure_relaxed_by_dft": {"cubic_cell_side_angstrom": 14.984, "positions_angstrom": {"Ge": [[4.568, 7.972, 6.907], [12.393, 7.522, 6.966], [11.622, 4.279, 6.001], [4.435, 9.111, 11.336], [14.099, 10.968, 8.087], [10.965, 5.57, 9.395], [9.171, 4.53, 12.171], [6.007, 6.438, 4.102], [0.776, 14.44, 8.624], [9.736, 9.458, 12.038], [8.99, 13.186, 13.834], [6.74, 3.801, 1.764], [6.194, 11.842, 12.616], [2.213, 2.75, 13.381], [11.934, 0.058, 0.773], [3.826, 9.958, 14.637], [7.51, 6.631, 10.661], [0.97, 11.335, 11.327], [4.431, 1.09, 3.138], [1.903, 0.371, 5.845], [11.158, 1.429, 7.583], [2.131, 8.76, 2.052]], "Se": [[7.894, 6.408, 13.007], [10.091, 2.455, 5.658], [1.515, 9.321, 14.775], [11.929, 9.904, 7.247], [4.227, 0.286, 5.365], [4.11, 7.8, 4.507], [4.001, 12.076, 13.586], [11.424, 5.124, 11.856], [12.336, 14.341, 7.317], [0.83, 13.322, 6.494], [4.422, 9.494, 1.909], [14.083, 7.025, 5.347], [1.74, 1.525, 7.913], [13.819, 10.732, 10.605], [4.933, 5.195, 2.386], [2.056, 9.172, 11.233], [5.148, 8.386, 13.484], [10.387, 6.327, 6.397], [1.041, 9.902, 3.837], [7.951, 4.353, 10.078], [13.102, 6.881, 9.124], [5.849, 10.805, 10.488], [1.675, 6.453, 2.375]], "Te": [[0.551, 1.264, 3.83], [11.34, 7.099, 14.727], [6.9, 1.858, 3.453], [3.07, 10.142, 7.457], [12.841, 3.341, 8.165], [11.162, 13.356, 4.745], [13.904, 13.01, 2.684], [8.608, 9.964, 4.914], [4.661, 11.501, 4.616], [14.877, 14.825, 13.094], [11.137, 13.181, 12.338], [6.295, 12.92, 2.843], [9.052, 4.953, 2.291], [3.317, 1.472, 11.375], [5.855, 12.032, 7.095], [11.495, 2.33, 2.33], [0.672, 6.36, 13.358], [4.243, 3.803, 6.269], [10.428, 10.803, 1.678], [13.457, 14.795, 9.747], [8.957, 2.417, 13.682], [8.717, 12.644, 6.032], [7.031, 14.274, 12.457], [0.042, 3.883, 12.337], [5.053, 7.066, 9.856], [12.893, 11.422, 0.451], [2.533, 2.911, 2.787], [0.643, 8.781, 7.596], [1.697, 5.035, 9.573], [5.808, 2.93, 14.432], [12.928, 11.185, 4.818], [11.373, 8.267, 2.28], [12.905, 3.361, 0.148], [4.089, 3.902, 10.395], [6.609, 5.156, 6.337], [5.502, 14.384, 8.621], [9.375, 14.225, 1.168], [2.528, 5.884, 6.965], [2.467, 13.111, 10.144], [1.664, 12.262, 3.116], [3.663, 4.76, 14.218], [7.363, 8.715, 7.021], [7.98, 10.752, 14.227], [4.329, 14.181, 1.364], [9.337, 8.168, 9.572], [0.591, 12.265, 13.836], [14.501, 6.535, 0.918], [13.053, 4.997, 3.945], [8.043, 7.558, 2.888], [1.39, 1.091, 0.233], [7.216, 1.332, 7.738], [9.944, 11.598, 10.447], [11.649, 1.585, 13.349], [9.367, 1.02, 9.461], [12.251, 9.167, 13.12]]}}, "run_times": ["melt and quench on a learned NEP in LAMMPS, and an anneal on PET-MAD-S 1.6, 6 runs (100 atoms): 717 to 1,240 s each on 4 vCPUs (AMD EPYC, Intel Xeon).", "r²SCAN+rVV10 relaxation in VASP, 6 runs (100 atoms): 1,295 to 2,017 s each on 16 vCPUs (AMD EPYC, Intel Xeon).", "r²SCAN response to a field in VASP, 4 runs (100 atoms): 1,516 to 4,209 s each on 16 vCPUs (AMD EPYC, Intel Xeon).", "r²SCAN+rVV10 force constants in VASP, 4 runs (100 atoms): 700 to 1,007 s each on 16 vCPUs (AMD EPYC, Intel Xeon).", "r²SCAN+rVV10 elastic constants in VASP, 6 runs (100 atoms): 1,000 to 2,084 s each on 16 vCPUs (AMD EPYC).", "HSE06 levels in VASP, 4 runs (100 atoms): 172 to 287 s each on 16 vCPUs (AMD EPYC, Intel Xeon).", "r²SCAN optical spectrum in VASP, 4 runs (100 atoms): 640 to 1,107 s each on 16 vCPUs (AMD EPYC, Intel Xeon)."]}